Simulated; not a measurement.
{"material": "NiRhP", "space_group": "P-62m (189)", "method": "Plane-wave PAW DFT in our DFT code, on a perfect, fully ordered crystal, which may really be disordered, or stable only at another pressure or temperature. The main method, r²SCAN, relaxed it at 0 K within its space group, and searched its primitive cell for a lower electronic or magnetic state. Its Fermi surface is in r²SCAN, PBEsol, LAK (the meta-GGA of Lebeda, Aschebrock and Kümmel), HSE06 and r²SCAN with spin–orbit coupling, all from that structure and any moments, with no further search. Spin–orbit coupling is left out unless it's named. The interpolated bands were cut into sheets at a row of energies, for a thermal mean at 295 K, and Chambers's formula was summed over the electrons' semiclassical orbits on them, without magnetic breakdown. Except in any section on phonons, the scattering isn't calculated. Every state is assumed to have either the same mean free path λ or the same relaxation time, whose size then cancels from the weak-field Hall coefficient.", "definitions": "The Hall tensor R is that of E = (R B) × J, and is negative for electrons. Its mean is a third of its trace. The Hall density is 1/|eR|, from that mean, and counts the carriers only for a single round pocket. ρλ is the resistivity times an equal path, and its mean is that of the mean conductivity. The Hall mobility is the size of the mean R over the mean resistivity, so in an anisotropic metal it mixes directions. It's left out where the anisotropy is extreme, or puts it above the mobility for every choice of axes. The ballistic conductance is per area of the named plane. x lies along a, y in the plane of a and b, and z at right angles to both.", "tests": "Our tests, as shares of a Hall tensor's largest component (or of 0.5e-10 m³/C, if that is more), for assumed scattering: in the main method, finer meshes and sheets moved about 4,000 metals' tensors at 0 K by a median 0.3%, about one in 100 by over 10%, and the worst by 56%. Our own sum over the triangles stands in for the orbits where the usual sheets failed, where ρλ differs over tenfold between directions, or where the tensors at 0 and 295 K lie very far apart. In PBEsol, VASP with BoltzTraP2 repeated 131 cells of up to 8 atoms within a median 2.5% for equal paths and 5% for equal times, though a tenth were over about 20% off, and the worst 73%. The finer settings moved the mean transverse magnetoresistance at 100 T nm by a median 0.3% of itself and up to 20%, where it's over 0.001%. HSE06's k-mesh is twice as coarse as the others', and neither it nor the phonons' meshes were tested.", "lab_check": "Our Hall coefficients missed their lab check, which was fixed beforehand for equal paths. In 15 nonmagnetic compounds at room temperature, two of them silicides and none an aluminide, the main method's differed from the measured ones by a median 59%, with one sign wrong, and 5 of 14 elements' signs were wrong too. For equal times the compounds' differed by 57%, with no sign wrong. With the phonons' own scattering they differed by 39%, with no sign wrong, in the 14 that gave a value. Most of the measurements are of films or were read off figures, and three doubtful ones were left out. Other studies of three of our worst misses, which we looked for only afterwards, differ from those used by up to tenfold and lie nearer to ours, so these figures may overstate our errors up to twofold.", "series": ["Crystals in P-62m with 3 Ni, 1+2 P and 3 X in the primitive cell: Hall coefficients"], "doubts": ["Some of these results are doubtful; see the notes after them."], "with_the_phonons'_scattering": "Its phonons weren't calculated, so its stability is unchecked too.", "Hall_coefficient_at_295_K_for_assumed_scattering_1e-10_m3_C": {"r²SCAN": {"equal_mean_free_paths": {"field along a": 5.12, "field along c": 1.53, "mean": 3.92}, "equal_relaxation_times": {"field along a": 1.14, "field along c": -2.54, "mean": -0.083}}, "PBEsol": {"equal_mean_free_paths": {"field along a": 4.24, "field along c": 1.68, "mean": 3.39}, "equal_relaxation_times": {"field along a": 0.801, "field along c": -2.05, "mean": -0.148}}, "LAK": {"equal_mean_free_paths": {"field along a": 5.93, "field along c": 1.58, "mean": 4.48}, "equal_relaxation_times": {"field along a": 1.53, "field along c": -3.11, "mean": -0.021}}, "HSE06": {"equal_mean_free_paths": {"field along a": 6.41, "field along c": 0.066, "mean": 4.3}, "equal_relaxation_times": {"field along a": 1.39, "field along c": -6.63, "mean": -1.28}}, "r²SCAN with spin–orbit coupling": {"equal_mean_free_paths": {"field along a": 5.14, "field along c": 1.61, "mean": 3.97}, "equal_relaxation_times": {"field along a": 1.45, "field along c": -2.72, "mean": 0.059}}}, "its_mean_for_equal_paths": {"sign": "All 5 methods with a value have it positive, though they share that assumption.", "range_across_methods_1e-10_m3_C": 1.09, "as_percent_of_their_mean_size": 27.0, "equal_times_give_the_opposite_sign_in": ["r²SCAN", "PBEsol", "HSE06"]}, "from_that_mean": {"LAK": {"sign": "as of holes", "Hall_density_1e22_per_cm3": 1.39, "Hall_density_per_atom": 0.165, "Hall_mobility_for_each_nm_of_path_cm2_V_s": 2.37}, "r²SCAN with spin–orbit coupling": {"sign": "as of holes", "Hall_density_1e22_per_cm3": 1.57, "Hall_density_per_atom": 0.186, "Hall_mobility_for_each_nm_of_path_cm2_V_s": 2.14}}, "by_band_in_r²SCAN_for_equal_paths": {"about": "The bands near the Fermi level, upwards in energy, but for those with next to no part. Two that a screw axis sticks together on a face of the zone count as one.", "bands": [{"percent_of_the_conductivity": 8.0, "part_of_the_mean_Hall_coefficient_1e-10_m3_C": 1.78}, {"percent_of_the_conductivity": 53.1, "part_of_the_mean_Hall_coefficient_1e-10_m3_C": 5.27}, {"percent_of_the_conductivity": 22.8, "part_of_the_mean_Hall_coefficient_1e-10_m3_C": -1.68}, {"percent_of_the_conductivity": 16.1, "part_of_the_mean_Hall_coefficient_1e-10_m3_C": -1.45}]}, "magnetoresistance": {"about": "The rise of the resistivity in a field, in % and to no finer than 0.001, for equal paths. It depends only on the field times the path. A mean is over fields and currents along x, y and z. These values have no lab check.", "transverse_mean": {"r²SCAN": {"100 T nm": 0.96, "1000 T nm": 41.0}, "PBEsol": {"100 T nm": 0.92, "1000 T nm": 39.0}, "LAK": {"100 T nm": 0.96, "1000 T nm": 43.0}, "HSE06": {"100 T nm": 0.99, "1000 T nm": 43.0}, "r²SCAN with spin–orbit coupling": {"100 T nm": 0.93, "1000 T nm": 41.0}}, "longitudinal_mean": {"r²SCAN": {"100 T nm": 0.19, "1000 T nm": 4.7}, "PBEsol": {"100 T nm": 0.16, "1000 T nm": 4.2}, "LAK": {"100 T nm": 0.19, "1000 T nm": 4.6}, "HSE06": {"100 T nm": 0.23, "1000 T nm": 6.6}, "r²SCAN with spin–orbit coupling": {"100 T nm": 0.18, "1000 T nm": 4.6}}, "in_r²SCAN_at_100_T_nm": {"field along x": {"current along x": 0.24, "current along y": 0.7, "current along z": 1.4}, "field along y": {"current along x": 0.7, "current along y": 0.24, "current along z": 1.4}, "field along z": {"current along x": 0.81, "current along y": 0.81, "current along z": 0.083}}}, "Fermi_surface": {"r²SCAN": {"rho_lambda_1e-16_ohm_m2": {"along a": 18.1, "along c": 18.4, "mean": 18.2}, "mean_speed_1e5_m_s": 3.39, "ballistic_conductance_1e15_S_m2": {"(0001)": 0.409, "(10-10)": 0.414, "(11-20)": 0.416, "(10-11)": 0.411}}, "PBEsol": {"rho_lambda_1e-16_ohm_m2": {"along a": 17.7, "along c": 17.8, "mean": 17.7}, "mean_speed_1e5_m_s": 3.16, "ballistic_conductance_1e15_S_m2": {"(0001)": 0.422, "(10-10)": 0.424, "(11-20)": 0.427, "(10-11)": 0.424}}, "LAK": {"rho_lambda_1e-16_ohm_m2": {"along a": 18.7, "along c": 19.1, "mean": 18.9}, "mean_speed_1e5_m_s": 3.41, "ballistic_conductance_1e15_S_m2": {"(0001)": 0.394, "(10-10)": 0.4, "(11-20)": 0.402, "(10-11)": 0.396}}, "HSE06": {"rho_lambda_1e-16_ohm_m2": {"along a": 21.0, "along c": 19.0, "mean": 20.3}, "mean_speed_1e5_m_s": 4.44, "ballistic_conductance_1e15_S_m2": {"(0001)": 0.387, "(10-10)": 0.365, "(11-20)": 0.364, "(10-11)": 0.379}}, "r²SCAN with spin–orbit coupling": {"rho_lambda_1e-16_ohm_m2": {"along a": 18.5, "along c": 18.5, "mean": 18.5}, "mean_speed_1e5_m_s": 3.31, "ballistic_conductance_1e15_S_m2": {"(0001)": 0.404, "(10-10)": 0.406, "(11-20)": 0.408, "(10-11)": 0.406}}}, "at_0_K": {"Hall_coefficient_1e-10_m3_C": {"r²SCAN": {"equal_mean_free_paths": {"field along a": 5.79, "field along c": 1.02, "mean": 4.2}, "equal_relaxation_times": {"field along a": 1.29, "field along c": -2.4, "mean": 0.058}}}, "largest_change_of_a_component_with_finer_meshes_and_sheets_in_r²SCAN": {"equal_mean_free_paths": {"1e-10_m3_C": 0.01, "percent_of_the_largest_component": 0.2}, "equal_relaxation_times": {"1e-10_m3_C": 0.005, "percent_of_the_largest_component": 0.2}}}, "copper_calculated_likewise": {"Hall_coefficient_at_295_K_1e-10_m3_C": {"with_the_phonons'_scattering": {"r²SCAN": -0.399, "PBEsol": -0.389, "RPBE": -0.477}, "equal_mean_free_paths": {"r²SCAN": -0.357, "PBEsol": -0.358, "LAK": -0.35, "HSE06": -0.375}, "equal_relaxation_times": {"r²SCAN": -0.452, "PBEsol": -0.453, "LAK": -0.444, "HSE06": -0.472}}, "transverse_magnetoresistance_at_100_T_nm_percent": {"r²SCAN": 0.027, "PBEsol": 0.027, "LAK": 0.027, "HSE06": 0.028}}, "structure_in_r²SCAN": {"conventional_cell": {"lengths_A": [5.9234, 5.9234, 3.5053], "angles_deg": [90.0, 90.0, 120.0]}, "primitive_vectors_A": [[5.9234, 0.0, 0.0], [-2.9617, 5.1298, 0.0], [0.0, 0.0, 3.5053]], "fractional_sites": [["Ni", 0.2589, 0.0, 0.0], ["Ni", 0.0, 0.2589, 0.0], ["Ni", 0.7411, 0.7411, 0.0], ["Rh", 0.6102, 0.0, 0.5], ["Rh", 0.0, 0.6102, 0.5], ["Rh", 0.3898, 0.3898, 0.5], ["P", 0.0, 0.0, 0.5], ["P", 0.3333, 0.6667, 0.0], ["P", 0.6667, 0.3333, 0.0]]}, "notes_on_the_results": {"doubts": ["The mean Hall coefficient's sign depends on the scattering: r²SCAN's for equal paths is the opposite of that for equal times, and so may be wrong."]}, "run_times": ["r²SCAN relaxation of the crystal, with a search for lower electronic states, in our DFT code (9 atoms): 81 s on 32 vCPUs (AMD EPYC).", "r²SCAN Fermi sheets at 295 K, with their orbits in a magnetic field, in our DFT code (9 atoms): 229 s on 16 vCPUs (Intel Xeon).", "r²SCAN Fermi sheets at 0 K, with their orbits in a magnetic field, in our DFT code, 2 runs (9 atoms): 15 to 110 s each on 16 vCPUs (AMD EPYC, Intel Xeon).", "PBEsol Fermi sheets at 295 K, with their orbits in a magnetic field, in our DFT code (9 atoms): 71 s on 16 vCPUs (AMD EPYC).", "LAK Fermi sheets at 295 K, with their orbits in a magnetic field, in our DFT code (9 atoms): 132 s on 16 vCPUs (Intel Xeon).", "HSE06 Fermi sheets at 295 K, with their orbits in a magnetic field, in our DFT code (9 atoms): 162 s on 16 vCPUs (Intel Xeon).", "r²SCAN with spin–orbit coupling Fermi sheets at 295 K, with their orbits in a magnetic field, in our DFT code (9 atoms): 375 s on 16 vCPUs (Intel Xeon)."]}